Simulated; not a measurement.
{"formula": "La2GeNbN5", "space_group": "Cmc2_1", "property": "refractive index and optical absorption", "method": {"name": "r²SCAN by independent particles, moved to HSE06's gap, without excitons, local fields, phonons or spin–orbit coupling", "program": "dft", "known_error": "In our tests on 54 crystals with direct gaps over 1.2 eV, it missed the refractive index measured below the gap by 3% on average, while Abbe numbers were about a quarter too high, and absorption near the edge was often only half the measured."}, "notes": ["r²SCAN misplaces the f levels of La, so the transitions from or to them are unreliable.", "The onsets share the error of HSE06's gap. In our tests on 150 semiconductors to which it gave 1 to 4 eV, HSE06 missed the measured gap by 0.3 eV on average, and was up to about 1 eV too narrow in ionic ones.", "Coordinates of k are in the reciprocal axes of the conventional cell."], "caution": "Some of these results are doubtful; see the notes after them.", "structure": {"cell": {"a": 3.26, "b": 14.767, "c": 10.364}, "sites": [["La", "4a", 0, 0.1123, 0], ["La", "4a", 0, 0.1254, 0.3846], ["Ge", "4a", 0, 0.4471, 0.2379], ["Nb", "4a", 0, 0.2185, 0.6714], ["N", "4a", 0, 0.0448, 0.6447], ["N", "4a", 0, 0.2873, 0.0415], ["N", "4a", 0, 0.3209, 0.303], ["N", "4a", 0, 0.3438, 0.6887], ["N", "4a", 0, 0.4992, 0.8976]], "relaxed_in": "r²SCAN", "starting_structure": "a calculated one from the Alexandria database"}, "values": {"refractive_index_at_long_wavelengths": 2.82, "electronic_permittivity": 7.92, "refractive_index_at_589_nm": 3.08, "refractive_index_at_589_nm_by_polarisation": {"along a": 3.27, "along b": 3.01, "along c": 2.96}, "birefringence_at_long_wavelengths": 0.256, "birefringence_at_589_nm": 0.304, "abbe_number": null, "onset_of_direct_absorption_at_1_per_μm_eV": 1.81, "onset_above_band_gap_eV": 0.39, "onset_of_direct_absorption_at_10_per_μm_eV": 2.73, "direct_absorption_at_589_nm_per_μm": 3.3, "efficiency_of_an_ideal_solar_cell_0.5_μm_thick_by_direct_absorption_percent": 19.6}, "ground_state": {"method": "r²SCAN", "program": "dft", "energy_above_hull_meV_per_atom": 67, "magnetic_order": "none"}, "notes_on_the_results": {"notes": ["Every transition is moved up by 0.56 eV, which makes the least direct gap 1.73 eV, as in HSE06. The band gap in HSE06 is 1.43 eV, and without phonons nothing is absorbed between the two.", "The transition across r²SCAN's least direct gap, at a point near k = (0, 0.55, 0), is forbidden or nearly so: its Kane energy 2|p|²/m is under 0.01 eV. The first transition at that point whose mean Kane energy is 1 eV or more lies 0.89 eV higher.", "Some polarisation reaches 1 per μm at 1.79 eV, and at 2.23 eV all of them do, a spread of 0.44 eV. By axis, it is first reached at 1.79 eV along a, 2.23 eV along b and 1.86 eV along c.", "Up to 9 eV, the mean ε₂, smoothed by 0.1 eV, has peaks of 6.7 at 4.1 eV, 8.8 at 5.4 eV and 9.4 at 7.7 eV.", "Light of 589 nm lies above the direct gap, so the index there is the real part of a complex one, which we haven't tested and which can change fast with the wavelength. The mean index rises by 0.1292 from 656 to 486 nm, for an Abbe number of 16.1, which doesn't count, since the crystal absorbs at or near those wavelengths.", "Sunlight (AM1.5G) offers 31.8 mA/cm² above the band gap of 1.43 eV, of which a film 500 nm thick on a mirror, with no reflection at its front, absorbs 19.1 by direct transitions. With only the radiative loss of a perfect absorber with that gap, a film's efficiency would be 19.6%. With so indirect a gap a real film also absorbs with a phonon's help, as silicon does, and could be far more efficient.", "The remaining notes are on the crystal's structure and ground state.", "At its size, the gap in r²SCAN is typically 20 to 40% too narrow, by our tests, and can be under half the real one."]}, "run_times": {"this_property": ["HSE06 single point with band energies (18 atoms, 81 k-points, bands at 6 k-points): 47 s on 16 vCPUs (AMD EPYC).", "r²SCAN single point with independent-particle optics (18 atoms, 144 k-points, 186 bands, k·p interpolation between the k-points): 2.2 min on 4 vCPUs (AMD EPYC).", "r²SCAN single point with independent-particle optics (18 atoms, 144 k-points, 1 k-point for the optics, 82 empty bands): 60 s on 4 vCPUs (AMD EPYC).", "Together these used 25 vCPU-minutes."]}}